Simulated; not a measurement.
{"formula": "SrNiIr2Ga4", "space_group": "R-3m", "property": "relaxed structure and formation energy", "method": {"name": "r²SCAN", "program": "dft", "known_error": "On alloys and other crystals with few anions or none in our tests, it missed measured formation enthalpies by 0.05 eV per atom and volumes by 1.5% on average. Its competing phases and elements may have used any of our builds. Put on one zero, their energies agreed within 0.13 meV per atom in nine of ten, but about one magnetic run in fifty ended in another state."}, "notes": ["A learned potential took the relaxation's first steps, and DFT finished it. No distortion of lower symmetry was looked for, except any that an order of spins or orbitals brings, so the crystal may be unstable against one.", "The values with spin–orbit coupling rest on a further run, with no atom moved. All the others leave it out.", "The hull is built from a list of measured and predicted phases of these elements, in the same method. Most of those were relaxed by a learned potential and then loosely by DFT, which in a few left the potential's cell as it was.", "In our tests the cohesive energies of 22 transition metals missed by 0.4 eV per atom on average, and a compound carries its elements' errors in proportion.", "The states at the Fermi level are averaged over about 0.1 eV.", "A label such as Ga1 counts that element's sites, in the structure's order.", "Our list of phases has no other structure of this formula, so none was compared."], "values": {"formation_energy_eV_per_atom": -0.512, "energy_above_hull_meV_per_atom": 72, "cohesive_energy_eV_per_atom": 4.52, "band_gap_eV": 0.0, "states_at_fermi_level_per_eV_per_atom": 0.4, "unenhanced_sommerfeld_coefficient_mJ_per_K2_per_mol_of_atoms": 0.94, "density_g_per_cm3": 9.61, "volume_Å3_per_atom": 17.48, "magnetic_order": "none", "formation_energy_with_spin_orbit_eV_per_atom": -0.505, "band_gap_with_spin_orbit_eV": 0.0, "states_at_fermi_level_with_spin_orbit_per_eV_per_atom": 0.43, "dimensions_of_bonding": 3, "is_polar": false, "nearest_neighbours_Å": {"Ni–Ga": 2.5, "Ir–Ga": 2.55, "Sr–Ga": 3.19}, "neighbours": {"Sr": "6 Ga at 3.19 Å [octahedron, angles 82 to 98°]", "Ni": "8 Ga (2 at 2.50 and 6 at 2.58 Å) and 6 Ir at 2.94 Å", "Ir": "7 Ga (4 at 2.55 and 3 at 2.56 Å) and 3 Ni at 2.94 Å", "Ga1": "4 Ir at 2.55 Å, 3 Ni at 2.58 Å and 3 Ga at 2.91 Å", "Ga2": "1 Ni at 2.50 Å, 3 Ir at 2.56 Å, 3 Ga at 2.91 Å and 3 Sr at 3.19 Å"}, "shortest_distances_of_other_pairs_Å": {"Sr–Ir": 3.79}, "lowest_mixture_of_other_formulas": [{"formula": "SrIr2Ga3", "space_group": "Cmcm", "share_of_atoms": 0.375, "formation_energy_eV_per_atom": -0.643, "structure_is_from": "OQMD"}, {"formula": "Ni2Ga3", "space_group": "P-3m1", "share_of_atoms": 0.312, "formation_energy_eV_per_atom": -0.426, "structure_is_from": "the Materials Project"}, {"formula": "SrIr2Ga2", "space_group": "Fddd", "share_of_atoms": 0.312, "formation_energy_eV_per_atom": -0.674, "structure_is_by_analogy": true}], "energy_above_that_mixture_meV_per_atom": 72}, "structure": {"cell": {"a": 4.2, "c": 27.467}, "sites": [["Sr", "3a", 0, 0, 0], ["Ni", "3b", 0, 0, 0.5], ["Ir", "6c", 0, 0, 0.2272], ["Ga", "6c", 0, 0, 0.1345], ["Ga", "6c", 0, 0, 0.409]], "relaxed_in": "r²SCAN", "before_relaxation": {"source": "a calculated one from the Alexandria database", "space_group": "R-3m", "cell": {"a": 4.251, "c": 27.517}, "sites": [["Sr", "3a", 0, 0, 0], ["Ni", "3b", 0, 0, 0.5], ["Ir", "6c", 0, 0, 0.228], ["Ga", "6c", 0, 0, 0.134], ["Ga", "6c", 0, 0, 0.4079]]}}, "notes_on_the_results": {"notes": ["The formation energy is relative to fcc Sr (ferromagnetic in r²SCAN, unlike the real metal; the moments lower that metal by about 8 meV per Sr atom), ferromagnetic fcc Ni, fcc Ir and α-Ga.", "No lower state came from starting with parallel or opposed spins."]}, "run_times": {"relaxation_and_ground_state": ["The learned potential PET-OMat, first guess at the structure, which DFT may not use (8 atoms): 9 s on 4 vCPUs (AMD EPYC).", "r²SCAN single point, 7 runs (8 atoms): from 8 s (338 k-points, light settings) to 17 s (338 k-points, spin-polarised, light settings) on 4 vCPUs, summing to 85 s.", "r²SCAN single point, 3 runs (16 atoms, spin-polarised, light settings): from 19 s (169 k-points) to 23 s (196 k-points) on 16 vCPUs (AMD EPYC), summing to 64 s.", "r²SCAN relaxation (8 atoms, 338 k-points, 5 steps): 8 s on 16 vCPUs (AMD EPYC).", "r²SCAN single point with band energies (8 atoms, 392 k-points, bands at 180 k-points): 9 s on 16 vCPUs (AMD EPYC).", "r²SCAN single point with density of states (8 atoms, 196 k-points, 1,568-point k-mesh for the density of states): 22 s on 4 vCPUs (AMD EPYC).", "r²SCAN+SOC single point with density of states (8 atoms, 196 k-points, 1,568-point k-mesh for the density of states): 27 s on 16 vCPUs (Intel Xeon).", "Together these used 37 vCPU-minutes."]}}